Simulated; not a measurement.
{"formula": "Nb2NiSe2S4", "space_group": "C2/m", "property": "lattice thermal conductivity", "of": {"temperature_K": 600}, "method": {"name": "the phonons' Boltzmann equation with three-phonon, four-phonon and isotope scattering but none by electrons, and wave-like tunnelling between branches, on forces from r²SCAN+rVV10", "program": "The DFT code, phono3py 4.13 and FourPhonon 1.3, with our own scripts for the force constants", "known_error": "In our test on six metals, against the lattice's part in published calculations that have the electrons' scattering, three came within 15% and three were about 2 to 4 times too high, and four carbides and nitrides that we checked for their high values were 4 to 9 times too high."}, "notes": ["Se and S are ordered here on sites with like surroundings, over which a real sample may mix them at random. The conductivity is the ordered model's. Scattering by disorder is left out, so the disordered alloy's may be several times lower, above all where it mixes unlike masses.", "The conductivity is a mean over directions, for the perfect lattice as it is at 0 K, whether or not that survives to this temperature.", "The force constants were fitted to the forces in 158 randomly displaced supercells, without the long-range forces of Born charges, which need a gap.", "Across weak bonds the value is the least sure: in three layered crystals, other random supercells moved it by 11 to 24%, and the ratio of the best direction to the worst by up to 37%.", "The strongest bonds set the cubic forces' share, which says little of a loosely held atom.", "The carriers' medians are weighted by the heat that each mode carries, and that of the free path needn't be the product of the other two. These medians follow whichever modes still carry the heat, so more scattering can raise them.", "The carriers' speed along a direction is only its part that way, and the figures that name no direction are of the mean.", "Branches are counted from the lowest at each wavevector.", "The phonons' mesh has 1,330 wavevectors, and a listed mode's share of the heat is that of all its equivalent wavevectors together. The modes nearest Γ also stand for the longer waves that the mesh misses, so their shares, and those of the lowest frequencies, depend on the mesh.", "Tunnelling between branches is in the conductivity, and is left out of the shares of the heat and of the medians.", "The grains' walls are taken to scatter every phonon. The values by axis within one grain include tunnelling.", "An element's sites are numbered in the order in which the structure lists them.", "The heat capacity and the diffusivity too are the vibrations' alone.", "The supercells' electrons are smeared by 0.2 eV, which weakens any anomaly that comes from the Fermi surface.", "Wavevectors q are in the reciprocal axes of the conventional cell."], "values": {"conductivity_W_per_m_K": 7.9, "conductivity_by_axis_W_per_m_K": {"a": 1.2, "b": 14, "c": 6.1}, "principal_conductivities_W_per_m_K": [1.0, 8.8, 14], "isotopically_pure_conductivity_W_per_m_K": 8.0, "conductivity_in_100_nm_grains_W_per_m_K": 5.2, "conductivity_by_axis_within_one_100_nm_grain_W_per_m_K": {"a": 0.7, "b": 9.8, "c": 3.6}, "frequency_below_which_heat_is_carried_in_100_nm_grains_cm-1": {"50%": 68, "90%": 166}, "percent_of_heat_by_the_lowest_three_branches_in_100_nm_grains": 61, "lattice_thermal_diffusivity_mm2_per_s": 3.9, "isochoric_heat_capacity_MJ_per_m3_K": 2.03, "heat_carriers": {"median_free_path_nm": 43, "median_speed_km_per_s": 2.9, "median_lifetime_ps": 12, "percent_of_heat_capacity_that_carries_half_the_heat": 1.6}, "heat_carriers_along_the_best_direction": {"median_speed_km_per_s": 2.8, "median_lifetime_ps": 9.3, "percent_of_heat_capacity_that_carries_half_the_heat": 1.3}, "heat_carriers_along_the_worst_direction": {"median_speed_km_per_s": 1.4, "median_lifetime_ps": 31, "percent_of_heat_capacity_that_carries_half_the_heat": 0.14}, "frequency_below_which_heat_is_carried_cm-1": {"50%": 55, "90%": 138}, "percent_of_heat_by_frequency_cm-1": {"0 to 40": 31, "40 to 60": 22, "60 to 80": 18, "80 to 100": 11, "100 to 120": 4, "120 to 140": 4, "140 to 160": 3, "160 to 180": 2, "180 to 200": 1, "over 200": 4}, "percent_of_heat_by_branch": {"1": 16, "2": 25, "3": 30, "4": 8, "5": 8, "6": 3, "7 to 27": 11}, "modes_that_carry_the_most_heat": [{"branch": 3, "at": "q = (1/5, 0, 0)", "equivalent_wavevectors": 2, "frequency_cm-1": 23, "speed_km_per_s": 5.0, "lifetime_ps": 89, "percent_of_heat": 2.1}, {"branch": 3, "at": "q = (0, 0, 1/7)", "equivalent_wavevectors": 2, "frequency_cm-1": 31, "speed_km_per_s": 5.7, "lifetime_ps": 71, "percent_of_heat": 1.9}, {"branch": 3, "at": "q = (1/5, 1/19, 0)", "equivalent_wavevectors": 4, "frequency_cm-1": 34, "speed_km_per_s": 5.4, "lifetime_ps": 38, "percent_of_heat": 1.7}, {"branch": 3, "at": "q = (1/5, 1/19, −1/7)", "equivalent_wavevectors": 4, "frequency_cm-1": 34, "speed_km_per_s": 5.5, "lifetime_ps": 37, "percent_of_heat": 1.7}, {"branch": 3, "at": "q = (0, 1/19, 0)", "equivalent_wavevectors": 2, "frequency_cm-1": 32, "speed_km_per_s": 5.9, "lifetime_ps": 46, "percent_of_heat": 1.4}, {"branch": 2, "at": "q = (1/5, 1/19, 0)", "equivalent_wavevectors": 4, "frequency_cm-1": 23, "speed_km_per_s": 4.1, "lifetime_ps": 52, "percent_of_heat": 1.3}, {"branch": 3, "at": "q = (0, 1/19, 1/7)", "equivalent_wavevectors": 4, "frequency_cm-1": 37, "speed_km_per_s": 4.8, "lifetime_ps": 37, "percent_of_heat": 1.3}, {"branch": 2, "at": "q = (0, 1/19, 1/7)", "equivalent_wavevectors": 4, "frequency_cm-1": 29, "speed_km_per_s": 3.8, "lifetime_ps": 39, "percent_of_heat": 0.8}], "heat_capacity_weighted_anharmonic_linewidth_percent_of_frequency": 1.6, "cubic_forces_at_classical_thermal_displacements_percent_of_harmonic": 22, "four_phonon_percent_of_heat_carrying_phonons_scattering": 8, "tunnelling_percent_of_conductivity": 2}, "structure": {"cell": {"a": 12.18, "b": 3.317, "c": 9.865, "beta": 116.62}, "sites": [["Ni", "2a", 0, 0, 0], ["Nb", "4i", 0.3204, 0, 0.7107], ["Se", "4i", 0.0024, 0, 0.7663], ["S", "4i", 0.1997, 0, 0.116], ["S", "4i", 0.335, 0, 0.4555]], "relaxed_in": "r²SCAN+rVV10", "starting_structure": "a calculated one from the Open Quantum Materials Database"}, "ground_state": {"method": "r²SCAN+rVV10", "program": "dft", "energy_above_hull_meV_per_atom": 30, "magnetic_order": "none"}, "notes_on_the_results": {"notes": ["The direction of the lowest principal value lies 10° from a.", "In r²SCAN+rVV10 the crystal has no gap, or one of under 0.1 eV. Heat that electrons carry, which is most of a good metal's, is left out, and so is their scattering of phonons. In our test, InAs, InSb and black phosphorus, whose calculated gaps are under 0.1 eV, came within 13% of their measured conductivities. Cu, TiC and θ-TaN came within 15% of the lattice's part in published calculations that have that scattering, but W was 4 times as high. Al was about 2 to 3.5 times as high as published even without it. TiN, HfN, TaC and NbC, which were checked for their high values, were 4 to 9 times as high as published lattice parts.", "The conductivity would be 10% higher without four-phonon scattering, and 6% lower in the relaxation-time approximation.", "Our own correction for the longest sound waves, which phono3py's mesh samples poorly, gives 7% of the conductivity.", "By the fitted force constants, the lowest optical mode at Γ is 78 cm⁻¹, moving the atoms mostly along b, with 43% of its kinetic energy on Se, 38% on Nb and 19% on S (16% on S1); and the lowest mode of the waves that double the cell, at the zone-boundary point q = (1, 0, 0), is 28 cm⁻¹, moving the atoms mostly along b, with 44% of its kinetic energy on Nb, 30% on Se and 26% on S (14% on S2 and 12% on S1). Under 40 cm⁻¹ the fit can be off by tens of cm⁻¹, and can hide a weak instability. A mode can be low because its atoms are heavy, so these shares needn't show which atom is held most loosely.", "A separate calculation of its harmonic spectrum, by frozen waves, found no imaginary mode at its own wavevectors."]}, "run_times": {"this_property": ["Drawing of randomly displaced supercells: 2 s on 4 vCPUs (AMD EPYC).", "r²SCAN+rVV10 single point, 162 runs: from 10 s (36 atoms, 24 k-points) to 52 s (45 atoms, 60 k-points) on 16 vCPUs (AMD EPYC), summing to 58 min.", "phono3py and FourPhonon, phonon Boltzmann transport with three-phonon scattering and randomly sampled four-phonon processes, after a fit of force constants to given forces (9 atoms, 1,330 three-phonon q-points): 7.9 min on 16 vCPUs (AMD EPYC).", "Together these used 17 vCPU-hours."]}}